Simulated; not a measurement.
{"material": "amorphous Co₆₉P₂₄Mo₇", "nominal_atomic_percent": {"Co": 69.0, "Mo": 7.0, "P": 24.0}, "how_its_cells_were_made": "The learned potential PET-OMat-S 1.0 cooled 4 melts of about 100 atoms (starting temperature 1600 to 1700 K) at 17 to 19 K/ps, with its pressure corrected to DFT's, to 45% of their starting temperature, and then to 300 K in a few ps. VASP, in r²SCAN at one k-point, with collinear spin from a ferromagnetic start, then relaxed each glass's atoms and volume at 0 K. So fast a quench leaves more disorder than a real glass has, and the composition may really crystallise or unmix.", "cell": "Number 2 of 4. One cell's values scatter about the glass's.", "atoms_in_the_cell": {"Co": 70, "Mo": 7, "P": 24}, "structure": {"method": "A learned potential's quench, relaxed in r²SCAN by VASP.", "cubic_cell_side_angstrom": 10.409, "positions_angstrom": {"Co": [[7.96, 8.07, 2.41], [1.78, 0.38, 8.63], [9.65, 5.79, 6.88], [6.36, 3.76, 3.61], [9.72, 10.31, 7.87], [0.48, 7.08, 0.08], [5.41, 10.06, 3.71], [3.36, 6.04, 6.1], [4.46, 6.7, 0.01], [4.42, 9.4, 0.48], [5.09, 8.58, 8.72], [1.23, 2.42, 5.15], [3.81, 4.05, 0.23], [5.63, 0.52, 9.04], [2.33, 2.04, 3.17], [3.32, 1.55, 10.35], [6.85, 9.98, 1.01], [0.96, 1.01, 1.39], [2.5, 8.21, 1.58], [10.26, 8.62, 1.89], [5.54, 2.92, 9.13], [1.49, 3.15, 9.14], [1.43, 10.04, 3.48], [7.15, 0.96, 4.97], [2.65, 2.19, 7.0], [7.41, 1.7, 0.04], [7.52, 5.46, 5.47], [9.17, 6.13, 1.6], [2.4, 8.29, 9.43], [7.49, 9.19, 8.21], [2.12, 8.38, 5.26], [5.28, 2.04, 6.65], [4.78, 5.18, 8.13], [0.59, 4.73, 0.61], [6.89, 6.17, 0.89], [4.55, 8.2, 5.12], [6.17, 3.63, 1.08], [9.82, 8.28, 6.1], [8.48, 8.06, 0.11], [9.37, 9.9, 4.15], [0.99, 0.03, 5.98], [9.2, 6.63, 4.17], [0.14, 9.51, 10.11], [0.27, 3.38, 2.79], [5.32, 5.99, 4.56], [0.97, 6.3, 5.19], [9.88, 1.67, 9.74], [3.18, 9.04, 7.19], [8.59, 2.46, 3.76], [8.85, 5.45, 9.65], [9.44, 1.58, 5.89], [9.85, 4.06, 5.26], [4.4, 2.69, 2.31], [7.58, 3.16, 5.9], [2.53, 4.37, 2.35], [9.03, 0.82, 1.74], [9.56, 7.66, 8.5], [6.96, 6.89, 8.87], [6.73, 1.65, 2.48], [7.09, 6.01, 3.12], [0.83, 6.32, 2.59], [2.48, 5.57, 9.28], [9.61, 3.5, 7.7], [1.51, 4.42, 6.75], [1.45, 6.92, 7.44], [3.4, 0.31, 2.16], [5.65, 7.09, 6.8], [7.22, 4.6, 7.86], [5.41, 7.68, 2.57], [4.86, 5.24, 2.24]], "Mo": [[3.76, 3.62, 4.81], [7.58, 1.5, 7.79], [3.41, 0.5, 5.19], [7.16, 8.29, 4.91], [5.68, 9.9, 6.54], [8.62, 3.58, 1.3], [3.13, 6.53, 3.66]], "P": [[1.58, 4.47, 4.31], [6.21, 8.1, 0.23], [3.46, 8.96, 3.41], [2.58, 6.1, 1.04], [8.33, 10.01, 6.23], [1.78, 2.92, 0.92], [7.95, 7.09, 6.92], [2.22, 10.04, 0.32], [7.51, 10.1, 3.08], [5.57, 4.48, 6.21], [0.43, 5.26, 8.71], [0.37, 8.14, 4.01], [0.52, 1.82, 7.53], [8.49, 10.29, 9.86], [3.84, 0.58, 7.85], [3.67, 7.03, 8.11], [5.34, 1.32, 0.75], [0.95, 8.93, 7.76], [0.07, 1.3, 3.58], [6.05, 4.97, 9.8], [3.49, 3.53, 8.42], [5.24, 1.8, 4.25], [8.72, 4.6, 3.47], [8.24, 3.32, 9.34]]}}, "density": {"method": "The volume that VASP's r²SCAN gave after the learned potential's quench.", "known_error": "Against 31 measured amorphous metals it was 3% high on average, and its root-mean-square error in a change was 9%.", "g_per_cm3": 8.16}}